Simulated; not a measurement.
{"formula": "Ho2Al", "space_group": "Pnma", "property": "orbital make-up of the electronic states", "method": {"name": "r²SCAN, with Löwdin's projections of the states", "program": "our DFT code", "known_error": "In our tests on 61 crystals, our DFT code and VASP agreed within 0.05 eV on a centre and 1 point on a share nine times in ten, but another choice of orbitals often changes a share by 10 to 60% of itself, and typically moves a centre by 0.1 eV, or by 0.3 for an early metal's d and 0.7 for a metal's p."}, "notes": ["Our DFT code projects the states on free atoms' orbitals, made orthogonal by Löwdin's method, and our own script averages over energy, so counts and shares are approximate.", "A shell's centre is the mean energy of the middle 80% of its filled states, over all its element's atoms, and its marks are the means around their 10% and 90% points. Its count includes its share of the bonds, so a formally empty shell has one too.", "Energies are from the Fermi level, and states are counted down to −17 eV. A shell may have gaps between its marks, so its centre is a mean and needn't be a level. Weight in a distant band can pull a mark far out, and the centre too.", "Densities of states are of both spins, and are converged to about 5%, except beside narrow peaks and in dips. Those at the Fermi level are averaged over about 0.1 eV, so beside a steep edge they take in its tail.", "The rest of the states lies in shells that aren't named, such as most elements' outer s, or in no orbital, as between the atoms. Most metals' empty p shells aren't projected on, so their neighbours' counts and shares take in part of that weight.", "The d shell of Ho is wide enough to take in part of the neighbours' states, so its weight in the filled states and at the Fermi level can be too high.", "The remaining notes are on the crystal's structure and ground state.", "Ho is calculated as trivalent, with its 4f electrons held in the core, so their moment and levels are left out. Its PAW file is pslibrary's, regenerated with an added f projector that was set by agreement with VASP."], "caution": "The crystal's structure or ground state is in some doubt; see the notes after the results.", "values": {"filled_shells": {"Ho 5d": {"electrons_per_atom": 2.1, "centre_eV": -1.59, "lower_mark_eV": -4.3, "upper_mark_eV": -0.3}, "Al 3p": {"electrons_per_atom": 2.4, "centre_eV": -1.83, "lower_mark_eV": -3.6, "upper_mark_eV": -0.6}}, "states_at_the_fermi_level_per_eV_per_atom": 0.73, "mean_states_per_eV_per_atom_in_ranges_from_the_fermi_level": {"−1.5 to 0 eV": 0.77, "−0.3 to 0 eV": 0.73, "0 to 0.3 eV": 0.95, "0 to 1.5 eV": 0.94}, "shares_at_the_fermi_level_percent": {"Ho 5d": 76, "Al 3p": 15, "the rest": 9}, "states_at_the_fermi_level_per_eV_per_atom_of_its_element": {"Ho 5d": 0.83, "Al 3p": 0.33}}, "structure": {"cell": {"a": 6.509, "b": 5.059, "c": 9.363}, "sites": [["Ho", "4c", 0.026, 0.25, 0.2098], ["Ho", "4c", 0.1903, 0.25, 0.5732], ["Al", "4c", 0.2108, 0.25, 0.8969]], "relaxed_in": "r²SCAN", "starting_structure": "a calculated one from the Materials Project"}, "ground_state": {"method": "r²SCAN", "program": "our DFT code", "energy_above_hull_meV_per_atom": 0, "magnetic_order_without_4f_moments": "none"}, "notes_on_the_results": {"notes": ["Within 1.5 eV of the Fermi level the density of states, per eV and atom and averaged over about 0.1 eV, is highest (1.23) at +1.25 eV. Within 1.5 eV of the Fermi level it is lowest (0.37) at −0.50 eV.", "The remaining notes are on the crystal's structure and ground state.", "Learned potentials relaxed some other structures of this formula and put them higher, and DFT didn't calculate them, so one may still be lower."]}, "run_times": {"this_property": ["Our DFT code, r²SCAN single point with density of states (12 atoms, 168 k-points, 910-point k-mesh for the density of states): 31 s on 16 vCPUs (AMD EPYC)."]}}